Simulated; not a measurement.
{"formula": "CsCdAuS2", "space_group": "Cmme", "property": "relaxed structure and ground state", "method": {"name": "LDA", "program": "dft", "in_general": "The crystal is relaxed with density functional theory in a plane-wave PAW code, using LDA, the local density approximation, with spin. DFT starts from a learned potential's guess (PET-MAD or PET-OMat) where that lies near the starting structure, and from the starting structure too where the guess goes far. A few collinear magnetic orders are tried wherever a moment survives, and the relaxation keeps the starting symmetry unless such an order lowers it. All this is at 0 K, for perfectly ordered crystals, without zero-point energy, spin–orbit coupling, a Hubbard U or long-range dispersion forces.", "caveats": ["Its PAW files were made for PBE, and in tests two programs' LDA formation energies typically differed by 0.01 eV per atom, and by 0.02 in oxides."]}, "values": {"volume_Å3_per_atom": 25.85, "density_g_per_cm3": 6.51, "formation_energy_eV_per_atom": -0.744, "band_gap_eV": 1.88, "least_direct_gap_eV": 2.13, "magnetic_order": "none"}, "structure": {"cell": {"a": 6.367, "b": 13.469, "c": 6.028}, "sites": [["Cs", "4g", 0, 0.25, 0.2676], ["Cd", "4a", 0.25, 0, 0], ["Au", "4d", 0, 0, 0.5], ["S", "8m", 0, 0.1124, 0.786]], "relaxed_in": "LDA", "starting_structure": "a measured one from the Crystallography Open Database", "before_relaxation": {"space_group": "Cmme", "cell": {"a": 6.583, "b": 14.055, "c": 6.037}, "sites": [["Cs", "4g", 0, 0.25, 0.2719], ["Cd", "4a", 0.25, 0, 0], ["Au", "4d", 0, 0, 0.5], ["S", "8m", 0, 0.1087, 0.7881]]}}, "measured": ["Measured at an unlisted temperature: a = 6.583 Å, b = 14.055 Å and c = 6.037 Å (Chemistry - A European Journal, 1998; COD 1510375). The relaxed volume is 7.5% smaller. In the measured cell, the relaxed fractional coordinates put every atom within 0.06 Å of its measured place."], "notes_on_the_results": {"notes": ["Relaxed CsCdAuS₂: space group Cmme, 10 atoms in the primitive cell, 25.85 Å³ per atom, 6.51 g/cm³", "Neighbours: Cs has 8 S (2 at 3.44, 2 at 3.63 and 4 at 3.70 Å) and 2 Au at 3.65 Å [distorted CsS₈ cube]. Cd has 4 S at 2.55 Å [CdS₄ tetrahedron, angles 103 to 119°]. Au has 2 S at 2.29 Å (180° apart). S has 1 Au at 2.29 Å, 2 Cd at 2.55 Å and 4 Cs (1 at 3.44, 1 at 3.63 and 2 at 3.70 Å). The shortest Cd–Cd distance is 3.18 Å, Au–Au 3.18 Å and Cd–Au 3.41 Å.", "Formation energy: −0.744 eV per atom, from bcc Cs (space group Im-3m), hcp Cd (space group P6_3/mmc), fcc Au (space group Fm-3m) and orthorhombic S₈ (space group Fddd).", "Magnetism: no moments survive from a start with parallel spins.", "Band gap (LDA): 1.88 eV, indirect, from the zone-boundary point k = (0, 0, 0.5) to the zone-boundary point k = (0, 1, 0). The least direct gap is 2.13 eV, at the zone-boundary point k = (0, 1, 0). Here k is in the reciprocal axes of the conventional cell."]}, "run_times": {"this_calculation": ["LDA single point, 2 runs (10 atoms): 9 s (36 k-points, spin-polarised) and 13 s (144 k-points) on 4 vCPUs (AMD EPYC).", "LDA relaxation (10 atoms, 36 k-points, 6 steps): 15 s on 4 vCPUs (AMD EPYC).", "LDA single point with band energies, 3 runs (10 atoms, 36 k-points): from 10 s (bands at 7 k-points) to 45 s (bands at 64 k-points) on 4 vCPUs (Intel Xeon), summing to 67 s.", "Together these used 6.9 vCPU-minutes."]}}